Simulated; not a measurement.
{"formula": "K2ReBrCl6", "space_group": "P1", "property": "effective masses", "method": {"name": "r²SCAN+rVV10 without spin–orbit coupling or phonons, as the bare bands' conductivity masses, averaged over each edge's carriers at 300 K", "program": "The DFT code and BoltzTraP2 26.3.1"}, "notes": ["A carrier's mass is the harmonic mean over directions.", "The distance to the next band is the least at one k-point, among the states within 0.1 eV of the edge.", "Spin–orbit coupling on its heavy atoms can change the masses markedly.", "The moments are held in their order, which a real crystal may have lost at 300 K. Another order, even of nearly the same energy, can halve or double a heavy mass.", "Values are capped at 50 mₑ. A heavier mass is only rough, and the interpolation's noise can make it far too light.", "The remaining notes are on the crystal's structure and ground state.", "Without a U, the gap in r²SCAN+rVV10 of a compound with moments on an open d shell can be several times too narrow.", "The magnetic orders were compared without spin–orbit coupling, which is strong on Re, and can change which is lowest.", "r²SCAN+rVV10 can choose the wrong magnetic order, or give one to a crystal that really has none."], "caution": "Some of these results are doubtful; see the notes after them.", "values": {"electron_mass_mₑ": 3.1, "electron_masses_by_direction_mₑ": {"at 3° from a": 1.3, "at 13° from the normal to the ab plane": 4.7, "normal to the ac plane": "over 50"}, "electron_density_of_states_mass_mₑ": 3.5, "effective_density_of_conduction_states_at_300_K_per_cm3": 1.7e+20, "distance_to_the_next_conduction_band_of_its_spin_eV": 0.98, "hole_mass_mₑ": 47, "hole_masses_by_direction_mₑ": {"at 13° from [10−1]": 32, "at 27° from a": 44, "at 18° from b": "over 50"}, "hole_density_of_states_mass_mₑ": 16, "effective_density_of_valence_states_at_300_K_per_cm3": 1.6e+21, "distance_to_the_next_valence_band_of_its_spin_eV": 0.0}, "structure": {"cell": {"a": 6.553, "b": 7.074, "c": 8.789, "alpha": 68.72, "beta": 66.81, "gamma": 62.17}, "sites": [["K", "1a", 0, 0, 0], ["K", "1a", 0.4993, 0.5883, 0.3856], ["Re", "1a", 0.3834, 0.3828, 0.8895], ["Br", "1a", 0.9663, 0.6863, 0.3637], ["Cl", "1a", 0.011, 0.5131, 0.0716], ["Cl", "1a", 0.2127, 0.334, 0.7248], ["Cl", "1a", 0.3371, 0.7379, 0.7218], ["Cl", "1a", 0.4393, 0.0233, 0.0611], ["Cl", "1a", 0.555, 0.4392, 0.0483], ["Cl", "1a", 0.7508, 0.241, 0.6991]], "relaxed_in": "r²SCAN+rVV10", "starting_structure": "a calculated one from the Alexandria database"}, "ground_state": {"method": "r²SCAN+rVV10", "program": "dft", "energy_above_hull_meV_per_atom": 128, "magnetic_order": "antiferromagnetic"}, "notes_on_the_results": {"notes": ["Electrons: 1.31 mₑ at 3° from a, 4.74 at 13° from the normal to the ab plane and 2200 normal to the ac plane, with a harmonic mean of 3.08. Their density-of-states mass, with all bands and valleys, is 3.54 mₑ. At the edge's own wavevector, the next band of its spin lies 1.06 eV higher. Among the states within 0.1 eV of the edge, that vertical distance falls to about 0.98 eV.", "Holes: 32.4 mₑ at 13° from [10−1], 44.1 at 27° from a and 98 at 18° from b, with a harmonic mean of 47.0. Their density-of-states mass, with all bands and valleys, is 16.0 mₑ. At the edge's own wavevector, the next band of its spin lies 0.08 eV lower. Among the states within 0.1 eV of the edge, that vertical distance falls to zero.", "The gap of these bands, 0.36 eV, is well under HSE06's, 0.92, so their edges may be other states than the real ones, or have other shapes.", "The magnetic cell is twice as large as the crystal's primitive cell. That folds the bands, so the next band can be the same one, brought from another wavevector.", "A check of the slopes at some points suggests that the interpolation makes the holes about 13% too heavy.", "The remaining notes are on the crystal's structure and ground state.", "The crystal's relaxation moved far from the starting structure.", "Started from a learned potential's guess instead, DFT relaxes the crystal into another form, with space group P1 and 29.68 Å³ per atom, which is 3 meV per atom lower."], "on_the_method": {"known_error": "We have no test on magnets or on bands as narrow as its electrons' and holes', whose masses depend strongly on the functional, and whose real carriers often hop as small polarons."}}, "run_times": {"this_property": ["r²SCAN+rVV10 single point with band energies, 6 runs (20 atoms, 60 k-points, spin-polarised): from 40 s (bands at 51 k-points) to 10 min (bands at 320 k-points) on 16 vCPUs, summing to 18 min.", "BoltzTraP2, band interpolation and Boltzmann transport (20 atoms, 8 bands, 347 irreducible k-points): 5 s on 4 vCPUs (AMD EPYC).", "Together these used 4.7 vCPU-hours."]}}